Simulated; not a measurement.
{"formula": "BaSrRu2Ge2", "space_group": "P4mm", "property": "surface energy and work function", "of": {"face": "(0 0 1)", "terminations": ["Sr, with Ge at 1.10 Å beneath it as cut", "Ba, with Ge at 1.30 Å beneath it as cut"]}, "method": {"name": "r²SCAN on a slab", "program": "dft", "known_error": "In our r²SCAN tests, work functions were 0.2 eV too low on average and up to 0.7 (37 faces of 16 crystals), and five elements' mean surface energies within 21% of measurement; compounds' are untested."}, "notes": ["The surface stress is rough: in our test on one face of a metal, it went from 0.8 to 1.9 N/m with the mesh and the thickness.", "Layers, chains or molecules can stay where the learned potential left them, with forces under the limit, so the outer atoms' moves are unsure.", "The cut breaks only long contacts, 5.2 Ba–Ge (4.16 Å) per nm², for the two new faces together.", "The slab's two sides differ, so its energy and stress are their means, and any pair of numbers is in the order of the terminations.", "The slab is bare and stoichiometric. A learned potential (PET-OMat) chose its cut and starting positions, from which r²SCAN relaxed it, with its middle held. A reconstruction may have been missed, and no other thickness was tried."], "caution": "Some of these results are doubtful; see the notes after them.", "values": {"mean_surface_energy_J_per_m2": 0.19, "work_function_eV": [2.34, 2.08], "mean_tensile_surface_stress_averaged_over_directions_N_per_m": 0.5, "outer_atoms_move_out_from_slab_middle_A": [{"Sr": 0.02}, {"Ba": 0.02}]}, "structure": {"cell": {"a": 4.404, "c": 7.751}, "sites": [["Ba", "1a", 0, 0, 0], ["Sr", "1b", 0.5, 0.5, 0.394], ["Ru", "2c", 0.5, 0, 0.6826], ["Ge", "1a", 0, 0, 0.5362], ["Ge", "1b", 0.5, 0.5, 0.8321]], "relaxed_in": "r²SCAN", "starting_structure": "a calculated one from the Open Quantum Materials Database", "slab": {"atoms": 12, "thickness_A": 15.5, "surface_cell": {"a": 4.4, "b": 4.4, "gamma": 90.0}}}, "ground_state": {"method": "r²SCAN", "program": "dft", "energy_above_hull_meV_per_atom": 10, "magnetic_order": "none"}, "notes_on_the_results": {"notes": ["Those differ slightly, which adds to the error of any difference between the runs, and can by itself fail a check."]}, "run_times": {"this_property": ["The learned potential PET-OMat, first guess at the structure, which DFT may not use (6 atoms): 10 s on 4 vCPUs (AMD EPYC).", "The learned potential PET-OMat, screening and relaxations of candidate slabs (at most 112 atoms, 12 faces): 2.2 min on 16 vCPUs (AMD EPYC).", "r²SCAN relaxation in a fixed cell (12 atoms, 81 k-points, cell with vacuum, 4 steps): 37 s on 16 vCPUs (Intel Xeon).", "r²SCAN single point (12 atoms, 169 k-points, cell with vacuum): 73 s on 4 vCPUs (Intel Xeon).", "r²SCAN single point (6 atoms, 1,521 k-points): 30 s on 4 vCPUs (Intel Xeon).", "Together these used 53 vCPU-minutes."]}}